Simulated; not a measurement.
{"material": "amorphous Ge₆Se₉₄", "family": "selector and phase-change alloys", "design": {"base": "Se", "second": "Ge", "second_percent": 6, "third": null, "third_percent": 0, "fourth": null, "fourth_percent": 0}, "nominal_atomic_percent": {"Ge": 6.0, "Se": 94.0}, "method": "One cell of this glass, which learned potentials quenched from the melt and DFT then relaxed. One cell's values scatter about the glass's. The melts were cooled under a load, which was chosen to bring six trial glasses near their measured densities. So fast a quench leaves more disorder than a real glass has, and the composition may really crystallise or unmix. VASP then calculated the cells in r²SCAN+rVV10 at one k-point, without spin. A cell counts as relaxed if no force is over 0.15 eV/Å. A learned potential proposes how the ions follow a strain or a field, and directions in which it slides are pinned. That can leave one cell's modulus a fifth too high. The moduli are Voigt's averages, an upper bound. Neighbours are counted within 0.4 Å of the sum of their covalent radii but not across four-membered rings, and their means are over the atoms. The mean bond length averages each kind of bond's median. The formation energy is from the elements' crystals and molecules, whose runs had their own cutoff and k-meshes, with no correction. The electrons' responses are plain r²SCAN's. The spectrum is of independent electrons on a finer mesh, with the empty bands raised by HSE06's shift. Tauc's line is fitted where α is 100,000 to 400,000 per cm. The index is at 1550 nm, from that spectrum alone. The index leaves out the defects' absorption, below the Tauc gap or under 0.25 eV in r²SCAN. A nearly gapless cell's index can be a fifth from the others'.", "check_against_measurements": {"summary": "Against measurements on chalcogenide films and glasses, this method's mean error, and its root-mean-square error in a change, were: density 3% low and 4% (32 cases, and 1 with no value); Young's modulus 14% low and 20% (32 cases); index 7% high and 11% (18 cases); dielectric constant κ 4% high and 24% (8 cases, and 2 with no value); Tauc gap 22% low and 29% (27 cases). Over amorphous materials of all sorts, they were 1% high and 2% for 50 bond lengths, and 1% high and 13% for 53 coordination numbers. Between like materials the Tauc gap did no better than predicting no change. There were too few cases to judge dielectric constant κ. No formation energy or thermal conductivity was compared.", "properties": {"density": {"bar": "met", "least_change_taken_as_resolved": "10%"}, "Young's modulus": {"bar": "missed, with an error in a change of 20%, against a bar of 13% and 44% for predicting no change", "least_change_taken_as_resolved": "22%"}, "refractive index": {"bar": "missed, with an error in a change of 11%, against a bar of 3.5% and 22% for predicting no change", "least_change_taken_as_resolved": "13%"}, "mean bond length": {"bar": "missed, with an error in a change of 2.7% among films, against a bar of 2% and 22% for predicting no change", "least_change_taken_as_resolved": "4%"}, "mean coordination number": {"bar": "missed, with an error in a change of 13% (15% among films), against a bar of 10% and 69% for predicting no change", "least_change_taken_as_resolved": "17%"}}, "failed": {"Tauc gap, between like materials": "an error in a change of 29%, against a bar of 9% and 24% for predicting no change"}}, "atoms_in_the_cell": {"Ge": 6, "Se": 94}, "density_g_per_cm3": 4.185, "youngs_modulus_gpa": 11.752, "mean_coordination": 2.12, "mean_bond_length_angstrom": 2.364, "formation_energy_ev_per_atom": 0.033, "static_dielectric_constant": 7.569, "refractive_index": 2.571, "tauc_gap_ev": 1.549, "bulk_modulus_gpa": 10.595, "shear_modulus_gpa": 4.468, "electronic_dielectric_constant": 6.504, "hse06_gap_between_levels_at_gamma_ev": 1.907, "failures": [], "structure_from_the_learned_potential": {"cubic_cell_side_angstrom": 14.591, "positions_angstrom": {"Ge": [[4.171, 11.337, 12.248], [8.539, 2.588, 11.207], [8.734, 5.712, 9.25], [13.278, 4.368, 4.105], [10.834, 1.88, 0.448], [11.733, 1.051, 3.263]], "Se": [[1.69, 6.583, 11.927], [4.582, 3.077, 12.423], [1.161, 1.097, 12.223], [7.928, 6.486, 7.163], [10.757, 4.027, 13.981], [1.301, 13.721, 5.418], [7.599, 12.247, 3.204], [2.129, 0.575, 7.114], [12.98, 4.827, 1.751], [11.085, 5.271, 9.072], [4.388, 6.636, 9.417], [3.01, 9.733, 13.62], [1.41, 13.27, 0.287], [6.525, 8.316, 13.722], [11.731, 5.667, 5.332], [7.933, 0.249, 5.655], [8.993, 9.779, 5.688], [11.307, 13.478, 4.101], [9.87, 0.453, 13.339], [4.362, 0.971, 6.753], [13.822, 11.183, 9.858], [0.443, 11.215, 0.741], [14.039, 7.265, 7.924], [5.45, 13.887, 8.191], [0.446, 6.245, 13.967], [10.216, 11.209, 9.073], [4.057, 3.765, 2.51], [1.778, 2.269, 10.294], [2.778, 14.044, 2.057], [5.67, 9.987, 10.99], [10.987, 3.008, 8.544], [2.737, 10.397, 3.729], [5.397, 2.203, 1.321], [12.015, 7.476, 3.873], [7.131, 10.741, 1.448], [6.861, 11.929, 10.352], [9.622, 1.837, 2.485], [7.296, 12.094, 14.128], [13.397, 7.722, 10.132], [4.424, 4.978, 7.854], [7.863, 2.545, 6.244], [9.01, 11.318, 11.045], [7.378, 3.797, 9.545], [5.512, 10.72, 5.779], [13.102, 13.589, 12.687], [2.89, 8.189, 2.977], [4.27, 7.863, 12.966], [8.634, 4.756, 3.25], [14.585, 13.239, 9.13], [10.129, 14.105, 6.061], [14.147, 2.567, 9.446], [10.954, 13.045, 13.686], [3.835, 1.735, 14.223], [10.075, 6.902, 12.411], [10.785, 1.968, 10.649], [5.136, 1.476, 10.79], [6.903, 3.633, 4.412], [8.296, 7.012, 3.824], [10.272, 9.783, 14.519], [1.571, 4.3, 14.513], [14.484, 10.763, 6.386], [12.954, 2.164, 4.969], [1.225, 0.49, 3.491], [12.591, 13.957, 8.003], [7.488, 11.068, 6.981], [2.083, 4.313, 7.909], [11.209, 6.383, 1.938], [14.0, 11.528, 12.244], [2.499, 7.743, 6.482], [10.848, 13.539, 9.441], [3.857, 12.29, 8.63], [9.699, 8.108, 7.12], [4.007, 7.096, 4.736], [11.864, 9.841, 1.661], [0.747, 8.561, 11.164], [7.182, 0.656, 11.554], [11.361, 8.831, 12.622], [8.36, 7.399, 10.867], [3.847, 8.635, 8.087], [6.923, 6.577, 0.586], [0.424, 10.719, 4.094], [1.757, 3.436, 5.782], [13.783, 4.07, 11.21], [0.953, 5.105, 4.318], [5.175, 12.963, 13.692], [13.921, 2.557, 12.987], [8.518, 3.795, 13.32], [5.569, 12.562, 4.282], [12.991, 8.976, 6.713], [2.813, 12.654, 10.74], [3.575, 5.306, 0.882], [6.295, 7.457, 2.702], [12.911, 11.912, 1.678], [12.932, 1.046, 1.211]]}}, "structure_relaxed_by_dft": {"cubic_cell_side_angstrom": 14.609, "positions_angstrom": {"Ge": [[4.293, 11.385, 12.389], [8.524, 2.688, 11.227], [8.865, 5.816, 9.251], [13.332, 4.338, 4.094], [10.734, 1.909, 0.606], [11.842, 0.997, 3.354]], "Se": [[1.833, 6.74, 11.976], [4.714, 3.13, 12.566], [0.978, 0.919, 12.229], [7.967, 6.611, 7.21], [10.625, 4.046, 14.143], [1.467, 13.612, 5.172], [7.574, 12.323, 3.149], [1.933, 0.448, 6.967], [12.998, 4.798, 1.732], [11.175, 5.254, 9.024], [4.234, 6.882, 9.392], [3.338, 9.767, 13.889], [1.426, 12.88, 0.107], [6.775, 8.292, 13.757], [11.819, 5.672, 5.348], [7.933, 0.078, 5.766], [8.945, 9.885, 5.624], [11.406, 13.412, 4.146], [9.532, 0.593, 13.605], [4.151, 1.063, 7.026], [13.467, 11.167, 10.08], [0.366, 10.92, 0.795], [14.089, 7.38, 7.857], [5.26, 13.815, 8.227], [0.646, 6.41, 14.061], [10.118, 11.356, 8.76], [4.247, 3.869, 2.505], [1.65, 1.913, 10.242], [2.786, 13.807, 1.814], [5.744, 10.107, 10.992], [10.939, 2.965, 8.616], [2.797, 10.312, 3.531], [5.373, 2.046, 1.408], [12.067, 7.464, 3.842], [7.17, 10.72, 1.446], [6.937, 12.079, 10.392], [9.701, 1.841, 2.745], [7.42, 11.995, 14.108], [13.529, 7.572, 10.097], [4.315, 5.095, 7.983], [7.731, 2.328, 6.443], [9.114, 11.288, 10.839], [7.398, 3.991, 9.602], [5.412, 10.696, 5.626], [12.762, 13.837, 12.712], [3.02, 8.108, 2.82], [4.51, 7.932, 13.0], [8.492, 4.683, 3.513], [14.603, 12.806, 8.963], [10.205, 14.097, 6.079], [14.067, 2.523, 9.489], [10.673, 13.187, 13.772], [3.858, 1.705, 14.287], [10.209, 6.86, 12.459], [10.788, 2.09, 10.792], [5.101, 1.632, 10.826], [6.769, 3.513, 4.645], [8.23, 6.976, 4.001], [10.293, 9.859, 14.377], [1.737, 4.429, 14.506], [0.131, 10.846, 6.256], [13.162, 2.113, 4.994], [1.315, 0.364, 3.219], [12.692, 14.036, 7.977], [7.336, 11.088, 6.9], [2.002, 4.361, 7.931], [11.203, 6.314, 1.984], [13.745, 11.771, 12.392], [2.43, 7.776, 6.337], [10.974, 13.572, 9.399], [3.634, 12.313, 8.827], [9.704, 8.282, 7.119], [3.992, 7.002, 4.703], [11.603, 10.026, 1.711], [0.776, 8.633, 11.16], [7.212, 0.706, 11.333], [11.561, 8.756, 12.709], [8.597, 7.516, 10.87], [3.776, 8.787, 7.885], [7.064, 6.582, 0.668], [0.485, 10.623, 3.9], [1.79, 3.561, 5.766], [13.956, 4.082, 11.259], [0.962, 5.168, 4.235], [5.381, 13.07, 13.694], [13.934, 2.588, 13.024], [8.396, 3.761, 13.406], [5.495, 12.575, 4.151], [13.111, 9.279, 6.822], [2.719, 12.609, 11.015], [3.883, 5.267, 0.713], [6.336, 7.515, 2.742], [12.879, 11.94, 1.472], [12.855, 0.994, 1.199]]}}, "run_times": ["melt and quench on a learned NEP in LAMMPS, and an anneal on PET-MAD-S 1.6, 6 runs (100 atoms): 904 to 954 s each on 4 vCPUs (AMD EPYC).", "r²SCAN+rVV10 relaxation in VASP, 6 runs (100 atoms): 637 to 1,082 s each on 16 vCPUs (AMD EPYC, Intel Xeon).", "r²SCAN response to a field in VASP, 2 runs (100 atoms): 2,117 to 2,390 s each on 16 vCPUs (AMD EPYC).", "r²SCAN+rVV10 force constants in VASP, 2 runs (100 atoms): 416 to 442 s each on 16 vCPUs (Intel Xeon).", "r²SCAN+rVV10 elastic constants in VASP, 6 runs (100 atoms): 895 to 1,852 s each on 16 vCPUs (AMD EPYC, Intel Xeon).", "HSE06 levels in VASP, 4 runs (100 atoms): 162 to 1,899 s each on 16 vCPUs (AMD EPYC, Intel Xeon).", "r²SCAN optical spectrum in VASP, 4 runs (100 atoms): 315 to 759 s each on 16 vCPUs (AMD EPYC, Intel Xeon).", "r²SCAN response to a field in VASP, with no result, 2 runs: 88 to 89 s each on 16 vCPUs (Intel Xeon)."]}